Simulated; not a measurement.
{"formula": "EuPdIn4", "space_group": "Cmcm", "property": "electric field gradients and quadrupole couplings", "method": {"name": "r²SCAN", "program": "our DFT code", "known_error": "In our tests on 74 crystals, none a known magnet or with a U, 83 quadrupole couplings lay typically 10% from the measured ones, but small ones can be far off, and in four salts with nearly degenerate d orbitals Fe's Mössbauer splittings were mostly 1.6 to 3 times too large."}, "notes": ["The gradients are for atoms at rest. Vzz is the tensor's principal value of largest size. A coupling is the size of eQVzz/h, for the isotope's tabulated quadrupole moment Q (Stone, IAEA, INDC(NDS)-0833, 2021). A site's number counts its element's sites in the structure's order.", "Spin–orbit coupling is left out, which can move the gradients at and beside Eu and In. In our tests it moved some heavy elements' by next to nothing, and Bi's in Bi₂Se₃ by over half.", "The gradient at Pd is what is left of large parts that cancel. In our repeats of gradients over 0.3 × 10²¹ V/m² that passed our other checks, our DFT code's and VASP's sizes differed by over a quarter at 3 of 36 sites of Pd and 12 of 55 of Pt.", "We haven't compared a gradient at Eu with measurement, so the known error doesn't cover it.", "The gradients are those of the magnetic state, whose order, uneven filling of the orbitals or slight distortion can give a site a gradient or an asymmetry that the structure's symmetry forbids. Where it makes a site's atoms differ, the largest is given. An NQR line leaves out the hyperfine field of that order, which would split it.", "The remaining notes are on the crystal's structure and ground state.", "r²SCAN puts Eu's filled 4f levels too high, which narrows the gap of a compound of divalent Eu or closes it, and its volume can be 5% too small.", "r²SCAN can choose the wrong magnetic order in a metal."], "caution": "Some of these results are doubtful; see the notes after them.", "structure": {"cell": {"a": 4.562, "b": 17.089, "c": 7.363}, "sites": [["Eu", "4c", 0, 0.3777, 0.25], ["Pd", "4c", 0, 0.7235, 0.25], ["In", "4a", 0, 0, 0], ["In", "4c", 0, 0.5679, 0.25], ["In", "8f", 0, 0.1839, 0.0478]], "relaxed_in": "r²SCAN", "starting_structure": "a calculated one from the Materials Project"}, "values": {"sites": {"Eu": {"Vzz_1e21_V_per_m2": 8.33, "asymmetry": 0.13, "isotope": "151Eu", "quadrupole_coupling_size_MHz": 182, "highest_NQR_line_MHz": 54.4}, "Pd": {"Vzz_1e21_V_per_m2": 1.76, "asymmetry": 0.21, "isotope": "105Pd", "quadrupole_coupling_size_MHz": 28.1, "highest_NQR_line_MHz": 8.35}, "In1": {"Vzz_1e21_V_per_m2": 7.43, "asymmetry": 0.94, "Vzz_axis": "at 49° to its shortest bond (to In)", "isotope": "115In", "quadrupole_coupling_size_MHz": 139, "highest_NQR_line_MHz": 21.4}, "In2": {"Vzz_1e21_V_per_m2": -14.7, "asymmetry": 0.02, "Vzz_axis": "along b (towards a neighbouring Pd)", "isotope": "115In", "quadrupole_coupling_size_MHz": 275, "highest_NQR_line_MHz": 45.8}, "In3": {"Vzz_1e21_V_per_m2": -7.87, "asymmetry": 0.95, "Vzz_axis": "towards a neighbouring In", "isotope": "115In", "quadrupole_coupling_size_MHz": 147, "highest_NQR_line_MHz": 22.6}}}, "ground_state": {"method": "r²SCAN", "program": "our DFT code", "energy_above_hull_meV_per_atom": 0, "magnetic_order": "antiferromagnetic"}, "notes_on_the_results": {"notes": ["By Löwdin's projections, In1's p orbital along the axis of Vzz holds 0.57 electrons, and the two across it 0.68 each on average; In2's p orbital along the axis of Vzz holds 0.75 electrons, and the two across it 0.59 each on average; In3's p orbital along the axis of Vzz holds 0.75 electrons, and the two across it 0.66 each on average. These counts move charge from anions to cations, so they compare only between sites with like neighbours, and to about 0.03 electron. In our tests an imbalance of under 0.2 electron followed the gradient poorly.", "At Eu and Pd, a coarser mesh of k-points may change the gradient by up to a quarter, or by 0.04 × 10²¹ V/m² where it is small.", "Where the asymmetry is near 1, Vzz's sign and axis say little."]}, "run_times": {"this_property": ["Our DFT code, r²SCAN single point with electric field gradients (24 atoms, 392 k-points, spin-polarised): 2.4 min on 32 vCPUs (AMD EPYC).", "Our DFT code, r²SCAN single point with electric field gradients (24 atoms, 180 k-points, spin-polarised): 2.1 min on 16 vCPUs (AMD EPYC).", "Our DFT code, r²SCAN single point (24 atoms, 192 k-points, spin-polarised): 3.3 min on 16 vCPUs (AMD EPYC).", "Together these used 2.7 vCPU-hours."]}}